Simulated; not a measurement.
{"formula": "LaSe2", "space_group": "P4/nmm", "property": "Bader charges", "method": {"name": "r²SCAN+rVV10, with Bader's analysis of the density", "program": "our DFT code", "known_error": "In our tests on over 100 crystals, our DFT code's and VASP's mean charges of an element differed by 0.01 e in the median, and by about 0.3 e at most, in perchlorates, where our DFT code's match a calculation with all the electrons."}, "notes": ["Sites are numbered by element in the order of the structure's list, and are given only where an element's atoms differ by 0.05 e or more.", "A Bader charge is not an oxidation state: in a salt it's usually smaller, and in an alloy it also counts how the atoms share the space.", "Our own script averages the atoms' charges, and gives any maximum of the density on a bond between two like atoms of a non-metal or metalloid to those atoms.", "Electrons between the atoms, as in an electride, count as an atom's unless the density has a maximum there.", "The remaining notes are on the crystal's structure and ground state.", "A real form can lie above another if it is made at high pressure or temperature. DFT can also misrank two forms, as r²SCAN puts rutile above anatase, and hcp Co above bcc."], "caution": "The crystal's structure or ground state is in some doubt; see the notes after the results.", "structure": {"origin_choice": 2, "cell": {"a": 4.213, "c": 8.636}, "sites": [["La", "2c", 0.25, 0.25, 0.2754], ["Se", "2a", 0.75, 0.25, 0], ["Se", "2c", 0.25, 0.25, 0.6345]], "relaxed_in": "r²SCAN+rVV10", "starting_structure": "a calculated one from the Materials Project"}, "values": {"mean_charges_e": {"La": 1.83, "Se": -0.91}, "charges_of_unlike_sites_e": {"Se1": -0.61, "Se2": -1.22}, "mean_basin_volumes_Å3": {"La": 20.6, "Se": 28.0}}, "ground_state": {"method": "r²SCAN+rVV10", "program": "our DFT code", "energy_above_hull_meV_per_atom": 35, "magnetic_order": "none"}, "notes_on_the_results": {"notes": ["The remaining notes are on the crystal's structure and ground state.", "The crystal lies 35 meV per atom above another structure of this formula, one from the Materials Project in space group P2_1/c."]}, "run_times": {"this_property": ["Our DFT code, r²SCAN+rVV10 single point with Bader charges (6 atoms, 576 k-points): 18 s on 4 vCPUs (AMD EPYC)."]}}